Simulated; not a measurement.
{"formula": "CaMgSiO4", "space_group": "Pnma", "property": "the elastic constants, and the bulk, shear and Young's moduli", "method": {"name": "small strains, starting from the crystal as relaxed in rev-vdW-DF2", "program": "VASP 6.6.1", "run_in": "rev-vdW-DF2", "as_run": ["VASP strained the relaxed crystal, in rev-vdW-DF2."], "in_general": "The cell is strained slightly along each independent direction, its atoms are relaxed, and the elastic constants are read from the stresses, in the ground state's own method and magnetic order. The moduli are Hill's means for a dense polycrystal at 0 K. They say how a perfect crystal gives at first, and nothing of when it yields or breaks. Our DFT code, VASP or ABINIT gives the forces and stresses, and our own scripts fit the constants to them. Outside our DFT code they also relax the atoms, and they correct VASP's stress for its cutoff."}, "notes": ["VASP strained the relaxed crystal, in rev-vdW-DF2."], "structure": {"cell": {"a": 11.1, "b": 6.381, "c": 4.843}, "sites": [["Ca", "4c", 0.2235, 0.25, 0.4787], ["Mg", "4a", 0, 0, 0], ["Si", "4c", 0.4186, 0.25, 0.9121], ["O", "4c", 0.0521, 0.25, 0.7473], ["O", "4c", 0.4224, 0.25, 0.2487], ["O", "8d", 0.1479, 0.5438, 0.272]], "relaxed_in": "rev-vdW-DF2", "starting_structure": "a measured one from the Crystallography Open Database"}, "values": {"bulk_modulus_in_GPa": 105, "shear_modulus_in_GPa": 56, "Young's_modulus_in_GPa": 143}, "notes_on_the_results": {"notes": ["Elastic constants in GPa (atoms relaxed under strains of about 1%, x along a and y in the plane of a and b): C₁₁ = 149, C₁₂ = 75.6, C₁₃ = 58.9, C₂₂ = 180, C₂₃ = 70.0, C₃₃ = 221, C₄₄ = 60.7, C₅₅ = 60.9, C₆₆ = 49.6.", "A polycrystal, by Hill's mean: bulk modulus 105 GPa, shear modulus 56.3 GPa, Young's modulus 143 GPa, Poisson's ratio 0.27."]}, "run_times": {"this_calculation": ["The learned potential PET-OMat, finite-difference Hessian to precondition DFT's relaxation, 7 runs (28 atoms): 11 s each on 4 vCPUs (Intel Xeon), summing to 77 s.", "VASP, rev-vdW-DF2 relaxation in a fixed cell for the elastic constants, 7 runs (28 atoms, 60 k-points): from 2.5 min (2 steps) to 9.9 min (3 steps) on 32 vCPUs (AMD EPYC), summing to 44 min.", "Together these used 23 vCPU-hours."]}}